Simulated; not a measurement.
{"formula": "GeN2", "space_group": "Pa-3", "property": "dielectric response", "method": {"name": "r²SCAN perturbation theory, at 0 K", "program": "dft", "known_error": "In our tests against measurements, in r²SCAN, electronic permittivities of main-group and closed-shell compounds were typically 4% too high (65 crystals), and static ones under 20 were 4% off (85, mostly measured at room temperature)."}, "notes": ["The indices and the reflectance, at normal incidence, hold well below the gap and above the vibrations, and the polarisability is by Clausius and Mossotti's relation.", "Tensors have x along a and y in the plane of a and b, and a Born tensor is that of the atom at its site's listed position, with a row for each direction of the field.", "The listed frequencies are harmonic, at Γ and transverse, with each degenerate set given once. Stability away from Γ wasn't calculated.", "The remaining notes are on the crystal's structure and ground state.", "The gap in r²SCAN is typically 20 to 30% too narrow, by our tests."], "structure": {"cell": {"a": 4.678}, "sites": [["Ge", "4a", 0, 0, 0], ["N", "8c", 0.4103, 0.4103, 0.4103]], "relaxed_in": "r²SCAN", "starting_structure": "a calculated one from the Open Quantum Materials Database"}, "values": {"static_permittivity": 14.8, "electronic_permittivity": 6.7, "ionic_permittivity": 8.06, "refractive_index": 2.59, "principal_refractive_indices": [2.589, 2.589, 2.589], "birefringence": 0.0, "reflectance_below_the_gap": 0.196, "electronic_polarisability_Å3_per_formula_unit": 4.0, "static_permittivity_tensor": [[14.8, 0, 0], [0, 14.8, 0], [0, 0, 14.8]], "electronic_permittivity_tensor": [[6.7, 0, 0], [0, 6.7, 0], [0, 0, 6.7]], "born_charges_e": [{"site": "Ge", "mean": 4.09, "tensor": [[4.09, -0.01, -0.1], [-0.1, 4.09, -0.01], [-0.01, -0.1, 4.09]]}, {"site": "N", "mean": -2.05, "tensor": [[-2.05, 0.19, 0.22], [0.22, -2.05, 0.19], [0.19, 0.22, -2.05]]}], "infrared_active_frequencies_cm-1": [227, 309, 450, 537, 651], "permittivity_that_each_adds": [0.0, 0.26, 7.74, 0.0, 0.05], "other_optical_frequencies_cm-1": [233, 239, 561, 582, 684, 746, 767, 965, 984], "highest_polar_longitudinal_frequency_cm-1": 680}, "ground_state": {"method": "r²SCAN", "program": "dft", "energy_above_hull_meV_per_atom": 325, "magnetic_order": "none"}, "notes_on_the_results": {"notes": ["Of the 8.06 that the ions add to the mean permittivity, 7.74 comes from the vibration at 450 cm⁻¹ (kinetic energy 71% N and 29% Ge). The lowest vibration that adds 0.1 or more is at 309 cm⁻¹ (97% Ge), and adds 0.26. The polar vibrations' mean frequency, weighted by what each adds and taken over inverse squares, is 443 cm⁻¹.", "The lowest optical vibration's kinetic energy is 94% Ge, and the highest one's 100% N.", "The structure's symmetry forbids piezoelectricity."]}, "run_times": {"this_property": ["r²SCAN DFPT Γ-point phonons, permittivity and Born charges with their ground state (12 atoms, 5×5×5 k-mesh, 6×6×6 k-mesh for the field's response in a reduced basis): 31 s on 16 vCPUs (AMD EPYC)."]}}